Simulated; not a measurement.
{"formula": "Sc2CrIr5B2", "space_group": "P4/mbm", "property": "a calculation that gave no result", "of": {"calculation": "the Raman spectrum"}, "method": {"name": "the Raman spectrum, for the crystal as relaxed in r²SCAN", "program": "dft"}, "notes": ["The remaining notes are on the crystal's structure and ground state.", "r²SCAN can give a metal moments that are too large, or that the real one lacks, and can choose the wrong order."], "caution": "The crystal's structure or ground state is in some doubt; see the notes after the results.", "structure": {"cell": {"a": 9.386, "c": 3.042}, "sites": [["Sc", "4g", 0.1767, 0.6767, 0], ["Cr", "2a", 0, 0, 0], ["Ir", "2c", 0, 0.5, 0.5], ["Ir", "8j", 0.0705, 0.218, 0.5], ["B", "4g", 0.377, 0.877, 0]], "relaxed_in": "r²SCAN", "starting_structure": "a calculated one from the Materials Cloud three-dimensional crystals database, as copied in the data set Massive Atomic Diversity"}, "ground_state": {"method": "r²SCAN", "program": "dft", "energy_above_hull_meV_per_atom": 0, "magnetic_order": "antiferromagnetic"}, "notes_on_the_results": {"notes": ["It was stopped before it finished.", "The remaining notes are on the crystal's structure and ground state.", "A non-collinear magnetic order, of which none was calculated, is likely to be lower.", "In its magnetic order, a distortion shifts atoms by up to 0.02 Å, which is averaged out in the structure that is given."]}, "run_times": {"this_calculation": ["r²SCAN finite-difference Γ-point phonons with their ground state, unfinished (80 atoms, 96 k-points, spin-polarised): 20 h on 32 vCPUs (Intel Xeon)."]}}